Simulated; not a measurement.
{"formula": "ScTa4Ru5", "space_group": "P4/mmm", "property": "Mössbauer parameters", "of": {"nucleus": "99Ru"}, "method": {"name": "r²SCAN", "program": "dft", "known_error": "In our tests its isomer shifts missed 11 measured ones by 0.06 mm/s on average, of a range of 1.9."}, "notes": ["The parameters are for atoms at rest. Velocities are for the γ ray of 89.4 keV. The coupling is eQVzz, for the excited level's tabulated quadrupole moment Q of +231 mb (Stone, IAEA, INDC(NDS)-0833, 2021). A site's number counts its element's sites in the structure's order.", "The hyperfine field rests on the calculated magnetic order, leaves out its orbital and dipolar parts, which can be as large, and isn't given as a value. In our tests on two oxides, with parallel spins, it was 0.9 and 2.9 times the measured one.", "The isomer shift is against Ru metal, from the density at the nucleus by a straight line that is fitted to the measured shifts of 11 sites. Four of those are complex ions, which we calculated in salts of our own choice. We haven't compared this nucleus's calculated couplings with measured ones.", "Spin–orbit coupling is left out, which can move the gradients at and beside Ta. In our tests it moved some heavy elements' by next to nothing, and Bi's in Bi₂Se₃ by over half.", "The gradients are those of the magnetic state, whose order, uneven filling of the orbitals or slight distortion can give a site a gradient or an asymmetry that the structure's symmetry forbids.", "The remaining notes are on the crystal's structure and ground state.", "The magnetic orders were compared without spin–orbit coupling, which is strong on Ru, and can change which is lowest."], "caution": "The crystal's structure or ground state is in some doubt; see the notes after the results.", "values": {"sites": {"Ru1": {"isomer_shift_mm_per_s": -0.01, "quadrupole_coupling_mm_per_s": -0.04, "Vzz_1e21_V_per_m2": -0.57, "asymmetry": 0, "Vzz_axis": "along c", "contact_hyperfine_field_T": null}, "Ru2": {"isomer_shift_mm_per_s": -0.06, "quadrupole_coupling_mm_per_s": 0.13, "Vzz_1e21_V_per_m2": 1.64, "asymmetry": 0, "Vzz_axis": "along c", "contact_hyperfine_field_T": null}, "Ru3": {"isomer_shift_mm_per_s": -0.01, "quadrupole_coupling_mm_per_s": -0.18, "Vzz_1e21_V_per_m2": -2.3, "asymmetry": 0, "Vzz_axis": "along c", "contact_hyperfine_field_T": null}}, "mean_isomer_shift_mm_per_s": -0.03}, "structure": {"cell": {"a": 3.171, "c": 15.774}, "sites": [["Sc", "1a", 0, 0, 0], ["Ta", "2g", 0, 0, 0.2009], ["Ta", "2g", 0, 0, 0.4006], ["Ru", "1d", 0.5, 0.5, 0.5], ["Ru", "2h", 0.5, 0.5, 0.1065], ["Ru", "2h", 0.5, 0.5, 0.3025]], "relaxed_in": "r²SCAN", "starting_structure": "a calculated one from the Alexandria database"}, "ground_state": {"method": "r²SCAN", "program": "dft", "energy_above_hull_meV_per_atom": 58, "magnetic_order": "ferromagnetic", "kind_of_order_is_decided_in_this_method": false}, "notes_on_the_results": {"notes": ["At Ru1, a coarser mesh of k-points changes the quadrupole coupling by 0.01 mm/s.", "At Ru1 the calculation gives a contact hyperfine field of +9.6 T, counted as positive along the crystal's net spin moment.", "At Ru2 the calculation gives a contact hyperfine field of −1.3 T, counted as positive along the crystal's net spin moment.", "At Ru3 the calculation gives a contact hyperfine field of +4.7 T, counted as positive along the crystal's net spin moment.", "By Löwdin's projections, Ru1's d orbitals hold 7.34 electrons, and dxy + dx²−y² − (dxz + dyz)/2 − dz² is +0.01, with z along the axis of Vzz; Ru2's d orbitals hold 7.42 electrons, and dxy + dx²−y² − (dxz + dyz)/2 − dz² is −0.01, with z along the axis of Vzz; Ru3's d orbitals hold 7.34 electrons, and dxy + dx²−y² − (dxz + dyz)/2 − dz² is 0.00, with z along the axis of Vzz. These counts move charge from anions to cations, so they compare only between sites with like neighbours, and to about 0.03 electron. A positive imbalance makes Vzz more positive, but uneven p orbitals, which aren't counted, often outweigh it.", "The remaining notes are on the crystal's structure and ground state.", "The magnetic order is undecided, since the lowest states are too close to rank with confidence. DFT often gives a metal weak moments that the real one lacks, so this one's may not be real."]}, "run_times": {"this_property": ["r²SCAN single point with electric field gradients, 2 runs (10 atoms, spin-polarised): 38 s (1,176 k-points) and 84 s (2,592 k-points) on 16 vCPUs (AMD EPYC).", "r²SCAN single point (10 atoms, 576 k-points, spin-polarised): 27 s on 16 vCPUs (Intel Xeon).", "Together these used 40 vCPU-minutes."]}}